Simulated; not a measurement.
{"formula": "Ga4BiAs3", "space_group": "P-43m", "property": "thermal expansion", "method": {"name": "the quasi-harmonic approximation to first order (Grüneisen's relation), by finite displacements in r²SCAN+rVV10", "program": "The DFT code for the forces and stresses, with our own scripts for the phonons and their sums", "known_error": "In our test of r²SCAN on 24 metals, mostly elements, the mean coefficient near 300 K was typically 10% from the measured one, and nine in ten were within 27%."}, "notes": ["The phonons are frozen waves at 5 special wavevectors, in supercells of up to 32 atoms, with the crystal pulled and pushed by up to 0.8%.", "The modes and the stiffness are kept as at 0 K, so above 300 K a real crystal's coefficient usually rises further than these do.", "The full quasi-harmonic approximation, which lets the crystal soften as it swells and here, as a simplification, takes each frequency as a straight line in the strain, is no surer than the first order.", "The listed modes are at the volume of 0 K, and their Grüneisen parameters are for pressure from all sides. A single mode's is less sure than a group's, above all at a low frequency.", "Left out are defects, melting and other changes of phase, and any anharmonicity beyond the modes' shift with strain.", "A mean coefficient is over the directions, and at one temperature unless a range is named. The bulk moduli are Reuss's bound. Those at 0 and 300 K are the static lattice's at those temperatures' volumes, so they have only the softening that comes from swelling. The modes are grouped by frequency, and their Grüneisen parameters are weighted by heat capacity. Those, the thermal pressures and any compliances are at the volume of 0 K with zero-point motion, and the mean coefficient is the thermal pressure over three times the modulus there.", "Wavevectors q are in the reciprocal axes of the conventional cell.", "The vibrations are calculated without spin–orbit coupling, which can shift them with such heavy atoms."], "caution": "The crystal's structure or ground state is in some doubt; see the notes after the results.", "values": {"mean_linear_expansion_at_300_K_1e-6_per_K": 6.9, "mean_linear_expansion_by_temperature_1e-6_per_K": {"100 K": 3.4, "200 K": 6.1, "300 K": 6.9, "400 K": 7.2, "500 K": 7.3, "700 K": 7.4, "1000 K": 7.5, "1300 K": 7.5}, "mean_linear_expansion_from_300_to_1000_K_1e-6_per_K": 7.3, "fully_quasi_harmonic_expansion_at_300_K_1e-6_per_K": 7.1, "mean_gruneisen_parameter_at_300_K": 0.83, "mean_frequency_by_third_of_the_modes_cm-1": {"lowest": 67, "middle": 181, "highest": 240}, "gruneisen_parameter_by_third_of_the_modes": {"lowest": -0.1, "middle": 1.2, "highest": 1.5}, "part_of_mean_expansion_by_third_of_the_modes_1e-6_per_K": {"lowest": -0.3, "middle": 3.3, "highest": 3.9}, "thermal_pressure_at_300_K_MPa_per_K": 1.3, "zero_point_swelling_percent_of_volume": 0.36, "volume_at_300_K_Å3_per_atom": 24.76, "density_at_300_K_g_per_cm3": 5.97, "static_bulk_modulus_GPa": 64, "bulk_modulus_at_0_K_GPa": 64, "bulk_modulus_at_300_K_GPa": 63, "heat_capacity_at_constant_pressure_at_300_K_J_per_K_mol_atoms": 23.6, "specific_heat_at_300_K_J_per_g_K": 0.265, "calculated_wavevectors": [{"at": "q = (1/4, 0, 0)", "percent_of_zone": 12.5, "modes_as_cm-1_and_gruneisen_parameter": [[36, 0.2], [36, 0.2], [55, 1.0], [62, -0.8], [62, -0.8], [74, -0.1], [78, -0.4], [78, -0.4], [87, -0.3], [166, 1.2], [177, 1.24], [177, 1.24], [203, 1.21], [209, 1.16], [222, 1.55], [222, 1.55], [223, 1.43], [233, 1.74], [236, 1.65], [236, 1.65], [241, 1.16], [244, 1.44], [244, 1.44], [262, 1.19]]}, {"at": "q = (1/4, 1/4, 0)", "percent_of_zone": 25.0, "modes_as_cm-1_and_gruneisen_parameter": [[38, -0.2], [50, 0.2], [65, -0.8], [66, 0.2], [70, -0.1], [80, -0.2], [81, -0.3], [88, 0.8], [98, 0.2], [155, 1.2], [161, 1.1], [174, 1.24], [200, 1.26], [209, 1.3], [219, 1.34], [222, 1.55], [225, 1.59], [234, 1.68], [234, 1.26], [238, 1.57], [239, 1.57], [244, 1.51], [245, 1.39], [257, 1.23]]}, {"at": "q = (1/2, 1/4, 0)", "percent_of_zone": 25.0, "modes_as_cm-1_and_gruneisen_parameter": [[54, -0.1], [54, -0.2], [68, 0.4], [72, 0.1], [77, -0.1], [80, 0.1], [85, 0.2], [102, 0.2], [121, 1.0], [127, 1.2], [157, 1.1], [165, 1.2], [197, 1.39], [202, 1.26], [218, 1.38], [221, 1.46], [225, 1.48], [233, 1.58], [236, 1.61], [236, 1.54], [242, 1.51], [245, 1.54], [248, 1.4], [254, 1.21]]}, {"at": "q = (1/2, 1/4, 1/4)", "percent_of_zone": 25.0, "modes_as_cm-1_and_gruneisen_parameter": [[47, -0.8], [55, -0.2], [61, -0.5], [63, 0.3], [71, -0.3], [75, -0.1], [80, 0.1], [94, 0.2], [137, 1.0], [141, 1.1], [156, 1.0], [171, 1.05], [201, 1.48], [205, 1.37], [218, 1.35], [224, 1.45], [225, 1.46], [233, 1.47], [237, 1.65], [238, 1.52], [239, 1.55], [245, 1.4], [247, 1.5], [250, 1.27]]}, {"at": "q = (1/2, 1/2, 1/4)", "percent_of_zone": 12.5, "modes_as_cm-1_and_gruneisen_parameter": [[48, -0.8], [48, -0.8], [58, 0.0], [61, -0.6], [64, -0.7], [72, 0.0], [72, 0.0], [77, 0.0], [155, 0.9], [155, 0.9], [156, 0.8], [177, 1.11], [209, 1.48], [209, 1.48], [214, 1.26], [222, 1.52], [231, 1.34], [231, 1.34], [235, 1.76], [235, 1.51], [242, 1.49], [246, 1.48], [247, 1.42], [247, 1.42]]}]}, "structure": {"cell": {"a": 5.815}, "sites": [["Ga", "4e", 0.2615, 0.2615, 0.2615], ["Bi", "1a", 0, 0, 0], ["As", "3c", 0, 0.5, 0.5]], "relaxed_in": "r²SCAN+rVV10", "starting_structure": "a calculated one from the Materials Project"}, "ground_state": {"method": "r²SCAN+rVV10", "program": "dft", "energy_above_hull_meV_per_atom": 57, "magnetic_order": "none"}, "notes_on_the_results": {"notes": ["As a check, a set that samples the zone more coarsely (2 special wavevectors, in supercells of up to 32 atoms) gives a mean coefficient of 6.9 × 10⁻⁶/K and a mean Grüneisen parameter of 0.83, both at 300 K. Both sets were chosen by the learned potentials PET-OMAD and PET-MAD, which give 7.3 and 8.0 × 10⁻⁶/K for the mean coefficient at 300 K, on structures that the potentials relaxed and DFT didn't.", "In the coarser set of wavevectors, the Grüneisen parameters of the groups of modes differ by up to 0.01, and their mean frequencies by up to 1%.", "Modes with a negative Grüneisen parameter cancel 8% of what the rest adds to the mean coefficient. In the coarser set that share is 8%.", "In DFT the crystal has no imaginary mode at the wavevectors that were calculated for these numbers, near the volume that zero-point motion gives it. The electrons are smeared by 0.25 eV, which can hide an instability that comes from states near the Fermi level. The crystal is stable throughout the zone in the learned potentials PET-OMAD, PET-MAD and PET-OMat, on structures that the potentials relaxed and DFT didn't.", "A separate calculation of its harmonic spectrum, by frozen waves, found no imaginary mode at its own wavevectors.", "The remaining notes are on the crystal's structure and ground state.", "The ground state's bands, in r²SCAN+rVV10, touch or overlap only slightly, and that functional can close a real gap."]}, "run_times": {"this_property": ["The learned potential PET-OMAD, relaxation, and quasi-harmonic phonons in supercells (8-atom unit cell): 68 s on 4 vCPUs (AMD EPYC).", "The learned potential PET-MAD, relaxation, and quasi-harmonic phonons in supercells (8-atom unit cell): 93 s on 4 vCPUs (AMD EPYC).", "The learned potential PET-OMat, relaxation, and quasi-harmonic phonons in supercells (8-atom unit cell): 66 s on 4 vCPUs (AMD EPYC).", "r²SCAN+rVV10 single point, 8 runs (8 atoms, 500 k-points): 15 to 23 s each on 4 vCPUs (AMD EPYC), summing to 2.5 min.", "r²SCAN+rVV10 single point, 56 runs (32 atoms): from 37 s (32 k-points) to 94 s (48 k-points) on 16 vCPUs (AMD EPYC), summing to 57 min.", "Together these used 16 vCPU-hours."]}}